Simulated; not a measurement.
{"formula": "K2BaS12O12", "space_group": "P2/c", "property": "elastic stiffness", "method": {"name": "r²SCAN, from the stresses under strains of about 1% with the atoms relaxed, at 0 K", "program": "dft", "known_error": "In our tests of r²SCAN on semiconductors and insulators without moments, the bulk modulus was typically 6% from the measured one (167 crystals), and the shear modulus 4%, mostly too high (57)."}, "notes": ["The constants are the independent ones, in Voigt's notation, with x along a and y in the plane of a and b.", "The first three moduli are a polycrystal's, as Hill's means of Reuss's and Voigt's bounds, and they give the sound speeds and the Debye temperature. The hydrostatic bulk modulus is a single crystal's, in the limit of zero pressure. The minimum conductivity is Cahill's estimate of what vibrations alone would carry in the same solid fully disordered, at high temperature, and isn't the crystal's.", "An elastically stable crystal can still have unstable vibrations.", "The remaining notes are on the crystal's structure and ground state.", "The gap in r²SCAN is typically 20 to 30% too narrow, by our tests."], "values": {"bulk_modulus_GPa": 15.0, "shear_modulus_GPa": 6.7, "young_modulus_GPa": 17.5, "poisson_ratio": 0.31, "elastically_stable": true, "elastic_constants_GPa": {"C11": 27.1, "C12": 9.4, "C13": 8.0, "C22": 24.4, "C23": 11.0, "C33": 30.6, "C44": 4.0, "C55": 7.9, "C66": 6.1, "C15": 3.3, "C25": -0.4, "C35": 4.1, "C46": -0.4}, "density_g_per_cm3": 2.4, "hydrostatic_bulk_modulus_GPa": 14.6, "bulk_modulus_bounds_GPa": [14.6, 15.4], "shear_modulus_bounds_GPa": [6.2, 7.2], "universal_anisotropy_index": 0.87, "bulk_over_shear_modulus": 2.25, "young_moduli_along_x_y_z_GPa": [21.8, 17.9, 23.2], "linear_compressibilities_along_x_y_z_per_TPa": [25.8, 21.2, 21.1], "longitudinal_sound_speed_km_per_s": 3.16, "transverse_sound_speed_km_per_s": 1.67, "mean_sound_speed_km_per_s": 1.86, "debye_temperature_K": 203, "minimum_lattice_thermal_conductivity_W_per_m_K": 0.49}, "structure": {"cell": {"a": 11.689, "b": 10.979, "c": 9.188, "beta": 111.74}, "sites": [["K", "2a", 0, 0, 0], ["K", "2f", 0.5, 0.445, 0.25], ["Ba", "2f", 0.5, 0.0146, 0.25], ["S", "4g", 0.1021, 0.3458, 0.9554], ["S", "4g", 0.154, 0.4171, 0.1792], ["S", "4g", 0.1701, 0.2849, 0.3411], ["S", "4g", 0.2481, 0.1047, 0.9264], ["S", "4g", 0.2532, 0.2987, 0.9074], ["S", "4g", 0.3665, 0.273, 0.4597], ["O", "4g", 0.1392, 0.0635, 0.7985], ["O", "4g", 0.2449, 0.0767, 0.08], ["O", "4g", 0.3662, 0.0713, 0.9159], ["O", "4g", 0.3737, 0.188, 0.5841], ["O", "4g", 0.407, 0.3965, 0.5103], ["O", "4g", 0.4176, 0.2283, 0.3468]], "relaxed_in": "r²SCAN", "starting_structure": "a measured one from the Crystallography Open Database"}, "ground_state": {"method": "r²SCAN", "program": "dft", "energy_above_hull_meV_per_atom": 47, "magnetic_order": "none"}, "run_times": {"this_property": ["r²SCAN relaxation in a fixed cell for the elastic constants, 9 runs (54 atoms, 24 k-points): from 62 s (4 steps) to 3.4 min (11 steps) on 16 vCPUs (Intel Xeon), summing to 19 min."]}}